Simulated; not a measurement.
{"material": "amorphous Ge₂₅Si₂₅Te₅₀", "nominal_atomic_percent": {"Ge": 25.0, "Si": 25.0, "Te": 50.0}, "how_its_cells_were_made": "A learned potential (a NEP) cooled 6 melts of about 100 atoms (starting temperature 1200 K) at 0.7 K/ps, under 0.3 GPa, and another, PET-MAD, annealed them. VASP, in r²SCAN+rVV10 without spin, then relaxed each glass's atoms and volume at 0 K. The melts were cooled under a load, which was chosen to bring six trial glasses near their measured densities. So fast a quench leaves more disorder than a real glass has, and the composition may really crystallise or unmix.", "cell": "Number 2 of 6. One cell's values scatter about the glass's.", "atoms_in_the_cell": {"Ge": 25, "Si": 25, "Te": 50}, "structure": {"method": "A learned potential's quench, last relaxed in r²SCAN+rVV10 by our DFT code.", "cubic_cell_side_angstrom": 14.855, "positions_angstrom": {"Ge": [[1.18, 7.94, 2.86], [7.86, 12.88, 8.72], [0.76, 11.41, 5.94], [13.7, 3.7, 8.5], [7.99, 7.49, 6.23], [8.96, 1.78, 13.91], [3.44, 2.51, 5.59], [13.35, 10.23, 9.1], [10.75, 2.39, 5.87], [8.02, 11.79, 6.46], [14.18, 12.02, 10.56], [2.36, 13.55, 11.32], [0.23, 8.79, 13.88], [2.45, 3.23, 3.3], [14.58, 9.36, 7.14], [2.74, 4.78, 9.63], [8.71, 0.97, 6.61], [9.82, 13.71, 1.7], [3.76, 4.31, 7.35], [11.34, 13.9, 4.83], [0.76, 3.84, 12.35], [4.26, 12.61, 10.01], [8.98, 9.68, 5.55], [10.4, 11.4, 2.36], [14.76, 3.69, 6.26]], "Si": [[5.79, 10.84, 10.83], [11.39, 5.94, 8.04], [6.66, 3.99, 5.51], [11.79, 10.65, 12.59], [5.2, 7.41, 13.17], [10.95, 3.02, 13.38], [0.13, 1.37, 5.59], [3.27, 8.29, 6.45], [11.81, 11.66, 4.25], [9.78, 6.5, 4.81], [11.9, 6.27, 5.8], [11.31, 10.09, 5.87], [14.15, 2.12, 13.3], [3.65, 6.08, 5.72], [4.15, 3.39, 14.54], [12.94, 8.39, 5.66], [4.59, 10.06, 7.29], [13.77, 8.72, 3.48], [7.58, 4.57, 12.58], [8.87, 13.8, 5.33], [11.37, 9.93, 0.81], [6.36, 4.4, 14.55], [2.51, 0.3, 13.13], [2.86, 2.6, 12.69], [12.25, 8.01, 1.81]], "Te": [[11.31, 11.42, 8.03], [6.38, 6.83, 0.46], [6.49, 6.4, 11.21], [2.6, 5.14, 0.67], [12.24, 1.8, 11.6], [0.27, 14.83, 14.25], [14.15, 11.28, 3.38], [13.34, 5.99, 9.65], [12.69, 3.07, 0.33], [9.99, 5.32, 12.87], [9.01, 4.02, 4.53], [10.29, 6.47, 2.29], [8.1, 11.8, 11.07], [13.14, 14.71, 6.6], [5.58, 11.59, 5.54], [9.52, 0.04, 8.88], [12.47, 8.77, 11.09], [11.68, 0.43, 2.65], [1.46, 7.63, 8.09], [5.44, 5.62, 3.98], [1.27, 11.27, 12.13], [9.74, 9.71, 13.75], [7.73, 14.3, 3.12], [2.44, 9.7, 4.51], [9.15, 14.04, 14.08], [10.91, 3.43, 8.37], [5.07, 9.98, 13.1], [2.25, 0.42, 6.6], [1.33, 5.57, 4.64], [2.69, 11.25, 8.41], [13.64, 6.77, 0.14], [5.87, 1.64, 5.09], [7.51, 2.18, 11.76], [4.47, 14.26, 14.42], [12.86, 4.29, 4.52], [2.8, 6.54, 13.09], [0.41, 1.52, 3.11], [9.53, 7.5, 8.52], [5.72, 14.38, 8.9], [6.09, 9.08, 9.02], [0.42, 14.14, 9.61], [7.86, 2.97, 1.12], [0.93, 2.7, 9.82], [8.27, 10.13, 3.06], [4.22, 2.7, 10.54], [6.34, 4.46, 7.92], [4.14, 1.51, 1.4], [1.98, 9.53, 0.93], [11.92, 12.93, 11.57], [13.41, 10.98, 14.57]]}}, "density": {"method": "The volume that VASP's r²SCAN+rVV10 gave after the learned potential's quench.", "known_error": "It was about 4% under the measured density in 32 chalcogenide glasses and films.", "g_per_cm3": 4.51}, "thermal_conductivity": {"method": "Calculated by the harmonic theory of Allen and Feldman, in r²SCAN+rVV10 without spin, by our plane-wave PAW DFT code. That relaxed the cell's atoms again at its volume, to 0.003 eV/Å, and found its force constants by perturbation theory, at 300 eV and Γ. They were interpolated to 4×4×4 wavevectors, with the long-ranged forces of the Born charges. A mode's diffusivity sums its couplings to the others by the heat flux, and we gave that sum's delta function a Gaussian's standard deviation of 0.39 meV, which is four spacings of the lower half of the modes. The modes have Bose–Einstein statistics, and the structure is frozen at every temperature. Anharmonicity, the long free paths of sound waves, any electrons' heat and a film's interfaces are left out.", "known_error": "It usually reads low, and it failed its check on changes. For about 35 chalcogenide glasses and films at room temperature, it gave a median of about 0.75 of the measured value, and 0.6 to 1.15 for eight in ten. Most bulk selenides read about 0.7, as did Ge₂Sb₂Te₅, the best-measured film, while one laboratory's films and two Te-rich glasses mostly read high. It followed the changes among bulk Ge–Ga–Se glasses, but among like tellurides it did worse than assuming none. Other temperatures are unchecked, and many such glasses soften or crystallise below 600 K.", "at_300_k_w_per_m_k": 0.124, "along_x_y_and_z_at_300_k_w_per_m_k": [0.142, 0.122, 0.108], "by_temperature_w_per_m_k": {"100 K": 0.114, "150 K": 0.12, "200 K": 0.122, "250 K": 0.123, "300 K": 0.124, "400 K": 0.125, "500 K": 0.125, "600 K": 0.125}}, "dielectric_response": {"method": "Perturbation theory in r²SCAN+rVV10 by our DFT code, on one shifted k-point, with the ions' part from the harmonic modes at Γ. One soft mode can dominate that part in a cell.", "known_error": "These weren't checked against measurements, and defect levels in a quenched cell's gap can inflate them. In 99 chalcogenide cells the electronic constant was a median 6% above that of a method in VASP, and the static one 9%. In this cell, the program warned that the k-points may be too few for this response.", "electronic_dielectric_constant": 11.6, "static_dielectric_constant": 39.5, "mean_born_charges_e": {"Ge": 1.22, "Si": 1.11, "Te": -1.17}}, "run_times": ["r²SCAN+rVV10 relaxation, perturbation theory with a field and Allen–Feldman sums in our DFT code (100 atoms): 1,050 s on 16 vCPUs (AMD EPYC)."]}